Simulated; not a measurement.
{"formula": "MgMnB4", "space_group": "Cmmm", "property": "relaxed structure and formation energy", "method": {"name": "r²SCAN", "program": "dft", "known_error": "On magnetic metals in our tests, it missed measured formation enthalpies by 0.08 eV per atom and volumes by 2% on average. Its competing phases and elements may have used one too. Put on one zero, their energies agreed within 0.13 meV per atom in nine of ten, but about one magnetic run in fifty ended in another state."}, "notes": ["A learned potential took the relaxation's first steps, and DFT finished it. No distortion of lower symmetry was looked for, except any that an order of spins or orbitals brings, so the crystal may be unstable against one.", "The hull is built from a list of measured and predicted phases of these elements, in the same method. Most of those were relaxed by a learned potential and then loosely by DFT, which in a few left the potential's cell as it was.", "In our tests the cohesive energies of 22 transition metals missed by 0.4 eV per atom on average, and a compound carries its elements' errors in proportion.", "A label such as B1 counts that element's sites, in the structure's order.", "r²SCAN can give a metal moments that are too large, or that the real one lacks, and can choose the wrong order."], "caution": "Some of these results are doubtful; see the notes after them.", "values": {"formation_energy_eV_per_atom": -0.288, "energy_above_hull_meV_per_atom": 7, "cohesive_energy_eV_per_atom": 5.24, "band_gap_eV": 0.0, "states_at_fermi_level_per_eV_per_atom": 0.09, "unenhanced_sommerfeld_coefficient_mJ_per_K2_per_mol_of_atoms": 0.21, "density_g_per_cm3": 3.9, "volume_Å3_per_atom": 8.7, "magnetic_order": "antiferromagnetic", "kind_of_order_is_decided_in_this_method": true, "net_moment_μB_per_formula_unit": 0.0, "dimensions_of_bonding": 3, "is_polar": false, "nearest_neighbours_Å": {"B–B": 1.71, "Mn–B": 2.16, "Mg–B": 2.5}, "neighbours": {"Mg": "14 B (2 at 2.50, 8 at 2.56 and 4 at 2.62 Å)", "Mn": "10 B (2 at 2.16, 4 at 2.19 and 4 at 2.20 Å) and 1 Mn at 2.47 Å", "B1": "3 B (1 at 1.76 and 2 at 1.81 Å), 2 Mn at 2.16 Å and 4 Mg at 2.56 Å", "B2": "3 B (2 at 1.71 and 1 at 1.72 Å), 4 Mn at 2.20 Å and 2 Mg at 2.50 Å", "B3": "3 B (2 at 1.71 and 1 at 1.81 Å), 2 Mn at 2.19 Å and 4 Mg (2 at 2.56 and 2 at 2.62 Å)"}, "shortest_distances_of_other_pairs_Å": {"Mg–Mn": 2.94, "Mg–Mg": 3.2}, "lowest_mixture_of_other_formulas": [{"formula": "Mg2MnB6", "space_group": "Pbam", "share_of_atoms": 0.667, "formation_energy_eV_per_atom": -0.269, "structure_is_from": "OQMD"}, {"formula": "MnB", "space_group": "Pnma", "share_of_atoms": 0.185, "formation_energy_eV_per_atom": -0.468, "structure_is_from": "the Materials Project"}, {"formula": "MgB7", "space_group": "Imma", "share_of_atoms": 0.148, "formation_energy_eV_per_atom": -0.16, "structure_is_from": "the Materials Project"}], "energy_above_that_mixture_meV_per_atom": 2}, "structure": {"cell": {"a": 7.128, "b": 9.15, "c": 3.201}, "sites": [["Mg", "4i", 0, 0.1962, 0], ["Mn", "4g", 0.3265, 0, 0], ["B", "4h", 0.1234, 0, 0.5], ["B", "4j", 0, 0.406, 0.5], ["B", "8q", 0.2245, 0.3412, 0.5]], "relaxed_in": "r²SCAN", "before_relaxation": {"source": "a calculated one, made by putting other elements into a structure from the Materials Project or the Crystallography Open Database and relaxing it with the learned potential PET-OMat", "space_group": "Cmmm", "cell": {"a": 7.123, "b": 9.091, "c": 3.184}, "sites": [["Mg", "4i", 0, 0.1953, 0], ["Mn", "4g", 0.332, 0, 0], ["B", "4h", 0.1231, 0, 0.5], ["B", "4j", 0, 0.4057, 0.5], ["B", "8q", 0.2259, 0.3419, 0.5]]}}, "notes_on_the_results": {"notes": ["The states at the Fermi level are averaged over about 0.1 eV. Its bands overlap so little that this average may be what gives it most of them, so they and the Sommerfeld coefficient are only rough.", "The formation energy is relative to hcp Mg, antiferromagnetic δ-Mn (lower in r²SCAN than its usual form) and α-rhombohedral B.", "The crystal lies 7 meV per atom above another structure of this formula, one from OQMD in space group Pbam. That structure has a formation energy of −0.295 eV per atom and 8.7 Å³ per atom, and is listed with 24 atoms in its primitive cell. On its own mesh of k-points, that structure's gap is zero in r²SCAN.", "It has no gap, as the valence and conduction bands overlap, by at least 0.06 eV."]}, "run_times": {"relaxation_and_ground_state": ["The learned potential PET-OMat, first guess at the structure, which DFT may not use (12 atoms): 7 s on 4 vCPUs (AMD EPYC).", "r²SCAN single point, 2 runs (12 atoms): 8 s (432 k-points, light settings) and 11 s (105 k-points, spin-polarised) on 4 vCPUs (AMD EPYC).", "r²SCAN single point, 20 runs (spin-polarised): from 6 s (12 atoms, 432 k-points, light settings) to 14 s (12 atoms, 882 k-points) on 16 vCPUs (AMD EPYC), summing to 3.2 min.", "r²SCAN relaxation, 8 runs: from 9 s (12 atoms, 384 k-points, 7 steps) to 24 s (24 atoms, 196 k-points, spin-polarised, 6 steps) on 16 vCPUs (AMD EPYC), summing to 2.3 min.", "r²SCAN single point with band energies, 3 runs (12 atoms, 882 k-points, spin-polarised): from 19 s (bands at 15 k-points) to 54 s (bands at 1,112 k-points) on 16 vCPUs (AMD EPYC), summing to 1.7 min.", "Together these used 1.9 vCPU-hours."]}}